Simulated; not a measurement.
{"formula": "Ag2SnV3S6", "space_group": "P-62m", "property": "plasma frequency and Fermi velocity", "method": {"name": "r²SCAN", "program": "The DFT code and BoltzTraP2 26.3.1", "known_error": "In our tests on 28 metals, its plasma frequencies missed the measured ones by 13% in the median and were mostly too high, most of all in the magnets Fe and FeSn, at 1.7 and 2.6 times the measured."}, "notes": ["BoltzTraP2 interpolated the bands from 594 irreducible k-points. The sums over the Fermi surface are at 300 K, without spin–orbit coupling, averaged over magnetic domains. The plasma frequency is Drude's, unscreened. All electrons are taken to have one mean free path λ, which isn't calculated. Correlations that make electrons heavier are left out.", "These are the figures of the magnetic order that is given, and can change much with that order.", "The remaining notes are on the crystal's structure and ground state.", "Without a U, r²SCAN can turn an insulating sulfide or selenide with moments into a metal, as r²SCAN did GaV₄S₈ in our tests, though most such metals had no gap in HSE06 either."], "caution": "The crystal's structure or ground state is in some doubt; see the notes after the results.", "values": {"plasma_frequency_eV": 2.0, "rms_fermi_velocity_1e5_m_per_s": 2.18, "resistivity_times_mean_free_path_1e-16_ohm_m2": 28.7, "lowest_plasma_frequency_eV": 1.99, "highest_plasma_frequency_eV": 2.01, "resistivity_times_mean_free_path_along_best_axis_1e-16_ohm_m2": 26.7, "resistivity_times_mean_free_path_along_worst_axis_1e-16_ohm_m2": 33.6}, "structure": {"cell": {"a": 5.503, "c": 8.099}, "sites": [["Ag", "2c", "1/3", "2/3", 0], ["Sn", "1a", 0, 0, 0], ["V", "3g", 0.3393, 0, 0.5], ["S", "2e", 0, 0, 0.3285], ["S", "4h", "1/3", "2/3", 0.3177]], "relaxed_in": "r²SCAN", "starting_structure": "a calculated one, made by putting other elements into a structure from the Materials Project or the Crystallography Open Database and relaxing it with the learned potential PET-OMat"}, "ground_state": {"method": "r²SCAN", "program": "dft", "energy_above_hull_meV_per_atom": 130, "magnetic_order": "antiferromagnetic"}, "notes_on_the_results": {"notes": ["The plasma frequency is 2.01 eV in the ab plane and 1.99 along c, with a root mean square of 2.00. On their own k-mesh, these sums have 0.57 states per eV and atom at the Fermi level.", "The resistivity times λ is 26.7 × 10⁻¹⁶ Ω m² in the ab plane and 33.6 along c, with a harmonic mean of 28.7.", "The remaining notes are on the crystal's structure and ground state.", "DFT often gives a metal weak moments that the real one lacks, so this one's may not be real.", "In its magnetic order, a distortion shifts atoms by up to 0.02 Å, which is averaged out in the structure that is given."]}, "run_times": {"this_property": ["r²SCAN single point with band energies, 8 runs (24 atoms, 300 k-points, spin-polarised): from 1.9 min (bands at 96 k-points) to 5.4 min (bands at 320 k-points) on 16 vCPUs (AMD EPYC), summing to 32 min.", "BoltzTraP2, band interpolation and Boltzmann transport, 4 runs (24 atoms, 20 bands): from 3 s (40 irreducible k-points) to 5 s (594 irreducible k-points) on 4 vCPUs, summing to 15 s.", "Together these used 8.6 vCPU-hours."]}}